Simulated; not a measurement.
{"formula": "CuH", "space_group": "P6_3mc", "property": "relaxed structure and ground state", "method": {"name": "PBE", "program": "dft", "in_general": "The crystal is relaxed with density functional theory in a plane-wave PAW code, using PBE, a GGA functional, with spin. DFT starts from a learned potential's guess (PET-MAD or PET-OMat) where that lies near the starting structure, and from the starting structure too where the guess goes far. A few collinear magnetic orders are tried wherever a moment survives, and the relaxation keeps the starting symmetry unless such an order lowers it. All this is at 0 K, for perfectly ordered crystals, without zero-point energy, spin–orbit coupling, a Hubbard U or long-range dispersion forces."}, "values": {"volume_Å3_per_atom": 8.11, "density_g_per_cm3": 6.61, "formation_energy_eV_per_atom": 0.137, "band_gap_eV": 0.57, "least_direct_gap_eV": 1.49, "magnetic_order": "none"}, "structure": {"cell": {"a": 2.861, "c": 4.575}, "sites": [["Cu", "2b", "1/3", "2/3", 0], ["H", "2b", "1/3", "2/3", 0.3807]], "relaxed_in": "PBE", "starting_structure": "a measured one from the Crystallography Open Database", "before_relaxation": {"space_group": "P6_3mc", "cell": {"a": 2.893, "c": 4.614}, "sites": [["Cu", "2b", "1/3", "2/3", 0], ["H", "2b", "1/3", "2/3", 0.385]]}}, "measured": ["Measured at an unlisted temperature: a = 2.893 Å and c = 4.614 Å (Wyckoff, Crystal Structures, volume 1, 1963; COD 9008866). The relaxed volume is 3.0% smaller. In the measured cell, the relaxed fractional coordinates put every atom within 0.01 Å of its measured place."], "notes_on_the_results": {"notes": ["Relaxed CuH: space group P6_3mc, 4 atoms in the primitive cell, 8.11 Å³ per atom, 6.61 g/cm³", "Neighbours: Cu has 4 H at 1.74 Å and 12 Cu (6 at 2.82 and 6 at 2.86 Å) [CuH₄ tetrahedron]. H has 4 Cu at 1.74 Å.", "Formation energy: 0.137 eV per atom, from fcc Cu (space group Fm-3m) and H₂ molecules.", "Magnetism: no moments survive from a start with parallel spins.", "Band gap (PBE): 0.57 eV, indirect, from a point near k = (0.24, 0.24, 0) to Γ. The least direct gap is 1.49 eV, at a point near k = (0.33, 0.32, 0). Here k is in the reciprocal axes of the conventional cell."]}, "run_times": {"this_calculation": ["PBE single point, 3 runs (4 atoms): from 2 s (320 k-points, spin-polarised) to 3 s (1,352 k-points) on 4 vCPUs (AMD EPYC), summing to 8 s.", "PBE relaxation (4 atoms, 726 k-points, 7 steps): 4 s on 4 vCPUs (AMD EPYC).", "PBE single point with band energies, 5 runs (4 atoms, 847 k-points): from 2 s (bands at 33 k-points) to 4 s (bands at 301 k-points) on 4 vCPUs (AMD EPYC), summing to 15 s.", "Together these used 1.8 vCPU-minutes."]}}